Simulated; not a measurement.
{"formula": "BaP3", "space_group": "P2_1/c", "property": "lattice thermal conductivity", "of": {"temperature_K": 600}, "method": {"name": "the phonons' Boltzmann equation with three-phonon, four-phonon and isotope scattering, and wave-like tunnelling between branches, on forces from r²SCAN+rVV10", "program": "The DFT code, phono3py 4.13 and FourPhonon 1.3, with our own scripts for the force constants", "known_error": "In our test of r²SCAN near 300 K on 7 crystals with such strongly damped phonons, it was typically a factor of 1.4 from the measured value, and mostly too low."}, "notes": ["The conductivity is a mean over directions, for the perfect lattice as it is at 0 K, whether or not that survives to this temperature.", "The force constants were fitted to the forces in 86 randomly displaced supercells, with Born charges found by perturbation theory with r²SCAN.", "The strongest bonds set the cubic forces' share, which says little of a loosely held atom.", "The carriers' medians are weighted by the heat that each mode carries, and that of the free path needn't be the product of the other two. These medians follow whichever modes still carry the heat, so more scattering can raise them.", "Branches are counted from the lowest at each wavevector.", "The phonons' mesh has 441 wavevectors, and a listed mode's share of the heat is that of all its equivalent wavevectors together. The modes nearest Γ also stand for the longer waves that the mesh misses, so their shares, and those of the lowest frequencies, depend on the mesh.", "Tunnelling between branches is in the conductivity, and is left out of the shares of the heat and of the medians.", "The grains' walls are taken to scatter every phonon. The values by axis within one grain have the bulk crystal's tunnelling.", "An element's sites are numbered in the order in which the structure lists them.", "Wavevectors q are in the reciprocal axes of the conventional cell.", "The remaining notes are on the crystal's structure and ground state.", "A real form can lie above another if it is made at high pressure or temperature. DFT can also misrank two forms, as r²SCAN puts rutile above anatase, and hcp Co above bcc.", "The gap in r²SCAN+rVV10 is typically 20 to 30% too narrow, by our tests."], "caution": "Some of these results are doubtful; see the notes after them.", "structure": {"cell": {"a": 6.502, "b": 7.759, "c": 8.19, "beta": 104.81}, "sites": [["Ba", "4e", 0.1894, 0.1133, 0.3027], ["P", "4e", 0.1964, 0.7281, 0.5423], ["P", "4e", 0.3098, 0.5396, 0.1865], ["P", "4e", 0.4609, 0.6311, 0.4443]], "relaxed_in": "r²SCAN+rVV10", "starting_structure": "a calculated one from the Materials Project"}, "values": {"conductivity_W_per_m_K": 0.96, "conductivity_by_axis_W_per_m_K": {"a": 0.97, "b": 0.8, "c": 1.1}, "principal_conductivities_W_per_m_K": [0.8, 0.95, 1.1], "isotopically_pure_conductivity_W_per_m_K": 0.96, "conductivity_in_100_nm_grains_W_per_m_K": 0.81, "conductivity_by_axis_within_one_100_nm_grain_W_per_m_K": {"a": 0.82, "b": 0.68, "c": 0.91}, "frequency_below_which_heat_is_carried_in_100_nm_grains_cm-1": {"50%": 44, "90%": 104}, "percent_of_heat_by_the_lowest_three_branches_in_100_nm_grains": 66, "lattice_thermal_diffusivity_mm2_per_s": 0.6, "isochoric_heat_capacity_MJ_per_m3_K": 1.61, "heat_carriers": {"median_free_path_nm": 13, "median_speed_km_per_s": 2.2, "median_lifetime_ps": 5.0, "percent_of_heat_capacity_that_carries_half_the_heat": 0.66}, "frequency_below_which_heat_is_carried_cm-1": {"50%": 40, "90%": 95}, "percent_of_heat_by_frequency_cm-1": {"0 to 20": 12, "20 to 40": 38, "40 to 60": 22, "60 to 80": 10, "80 to 100": 8, "100 to 120": 3, "120 to 140": 1, "over 140": 4}, "percent_of_heat_by_branch": {"1": 24, "2": 25, "3": 23, "4": 2, "5": 1, "6": 1, "7 to 48": 24}, "modes_that_carry_the_most_heat": [{"branch": 3, "at": "q = (1/9, 1/7, 0)", "equivalent_wavevectors": 4, "frequency_cm-1": 37, "speed_km_per_s": 4.2, "lifetime_ps": 12, "percent_of_heat": 3.9}, {"branch": 2, "at": "q = (1/9, 0, 0)", "equivalent_wavevectors": 2, "frequency_cm-1": 15, "speed_km_per_s": 2.7, "lifetime_ps": 50, "percent_of_heat": 3.8}, {"branch": 3, "at": "q = (0, 0, 1/7)", "equivalent_wavevectors": 2, "frequency_cm-1": 30, "speed_km_per_s": 4.8, "lifetime_ps": 12, "percent_of_heat": 2.9}, {"branch": 3, "at": "q = (0, 1/7, 0)", "equivalent_wavevectors": 2, "frequency_cm-1": 24, "speed_km_per_s": 3.8, "lifetime_ps": 16, "percent_of_heat": 2.7}, {"branch": 2, "at": "q = (0, 1/7, 1/7)", "equivalent_wavevectors": 4, "frequency_cm-1": 21, "speed_km_per_s": 2.4, "lifetime_ps": 23, "percent_of_heat": 2.4}, {"branch": 3, "at": "q = (1/9, 0, 0)", "equivalent_wavevectors": 2, "frequency_cm-1": 27, "speed_km_per_s": 4.5, "lifetime_ps": 11, "percent_of_heat": 2.4}, {"branch": 3, "at": "q = (0, 1/7, 1/7)", "equivalent_wavevectors": 4, "frequency_cm-1": 42, "speed_km_per_s": 4.4, "lifetime_ps": 5.0, "percent_of_heat": 1.8}, {"branch": 1, "at": "q = (0, 1/7, 0)", "equivalent_wavevectors": 2, "frequency_cm-1": 14, "speed_km_per_s": 2.2, "lifetime_ps": 28, "percent_of_heat": 1.6}], "heat_capacity_weighted_anharmonic_linewidth_percent_of_frequency": 4.4, "cubic_forces_at_classical_thermal_displacements_percent_of_harmonic": 28, "four_phonon_percent_of_heat_carrying_phonons_scattering": 12, "tunnelling_percent_of_conductivity": 18}, "ground_state": {"method": "r²SCAN+rVV10", "program": "dft", "energy_above_hull_meV_per_atom": 12, "magnetic_order": "none"}, "notes_on_the_results": {"notes": ["The direction of the lowest principal value lies along b.", "The conductivity would be 13% higher without four-phonon scattering, and unchanged in the relaxation-time approximation.", "Our own correction for the longest sound waves, which phono3py's mesh samples poorly, gives 13% of the conductivity.", "Tunnelling isn't calculated again for the mean values without four-phonon scattering, with one isotope of each element and in grains, but is held at 0.17 W/(m K).", "By the fitted force constants, the lowest optical mode at Γ is 57 cm⁻¹, with 75% of its kinetic energy on Ba and 25% on P (11% on P2); and the lowest mode of the waves that double the cell, at q = (0, 1/2, 0), is 43 cm⁻¹, moving the atoms mostly along a, with 68% of its kinetic energy on Ba and 32% on P (13% on P2).", "At 600 K its phonons are strongly damped. Heat then also shifts their frequencies, which is left out, and can change the value by a third or more.", "A separate calculation of its harmonic spectrum, by frozen waves, found no imaginary mode at its own wavevectors.", "The remaining notes are on the crystal's structure and ground state.", "The crystal lies 12 meV per atom above another structure of this formula, one from the Materials Project in space group C2/m."]}, "run_times": {"this_property": ["Drawing of randomly displaced supercells: 2 s on 4 vCPUs (AMD EPYC).", "r²SCAN+rVV10 single point, 90 runs: from 8 s (64 atoms, 4 k-points) to 30 s (80 atoms, 12 k-points) on 16 vCPUs (AMD EPYC), summing to 22 min.", "r²SCAN DFPT permittivity and Born charges with their ground state (16 atoms, 36 k-points, further k-points of its own for the field's response): 29 s on 16 vCPUs (AMD EPYC).", "phono3py and FourPhonon, phonon Boltzmann transport with three-phonon scattering and randomly sampled four-phonon processes, after a fit of force constants to given forces (16 atoms, 441 three-phonon q-points): 4.8 min on 16 vCPUs (Intel Xeon).", "Together these used 7.4 vCPU-hours."]}}